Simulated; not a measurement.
{"formula": "ScRhPdPt", "space_group": "Pmmm", "property": "relaxed structure and formation energy", "method": {"name": "r²SCAN", "program": "our DFT code", "known_error": "On alloys and other crystals with few anions or none in our tests, it missed measured formation enthalpies by 0.05 eV per atom and volumes by 1.5% on average. Its competing phases and elements may have used any of our builds. Put on one zero, their energies agreed within 0.13 meV per atom in nine of ten, but about one magnetic run in fifty ended in another state."}, "notes": ["A learned potential took the relaxation's first steps, and DFT finished it. No distortion of lower symmetry was looked for, except any that an order of spins or orbitals brings, so the crystal may be unstable against one.", "The values with spin–orbit coupling rest on a further run, with no atom moved. All the others leave it out. In our tests on six compounds, our DFT code and VASP differed by 0.01 eV per atom on average in the coupling's effect on the formation energy.", "The hull is built from a list of measured and predicted phases of these elements, in the same method. Most of those were relaxed by a learned potential and then loosely by DFT, which in a few left the potential's cell as it was.", "In our tests the cohesive energies of 22 transition metals missed by 0.4 eV per atom on average, and a compound carries its elements' errors in proportion.", "The states at the Fermi level are averaged over about 0.1 eV.", "Our list of phases has no other structure of this formula, so none was compared."], "structure": {"cell": {"a": 3.934, "b": 3.926, "c": 3.985}, "sites": [["Sc", "1a", 0, 0, 0], ["Rh", "1f", 0.5, 0.5, 0], ["Pd", "1d", 0.5, 0, 0.5], ["Pt", "1g", 0, 0.5, 0.5]], "relaxed_in": "r²SCAN", "before_relaxation": {"source": "a calculated one from the Alexandria database", "space_group": "Pmmm", "cell": {"a": 3.963, "b": 3.982, "c": 3.997}, "sites": [["Sc", "1a", 0, 0, 0], ["Rh", "1f", 0.5, 0.5, 0], ["Pd", "1d", 0.5, 0, 0.5], ["Pt", "1g", 0, 0.5, 0.5]]}}, "values": {"formation_energy_eV_per_atom": -0.852, "energy_above_hull_meV_per_atom": 42, "cohesive_energy_eV_per_atom": 5.66, "band_gap_eV": 0.0, "states_at_fermi_level_per_eV_per_atom": 1.01, "unenhanced_sommerfeld_coefficient_mJ_per_K2_per_mol_of_atoms": 2.37, "density_g_per_cm3": 12.12, "volume_Å3_per_atom": 15.39, "magnetic_order": "none", "formation_energy_with_spin_orbit_eV_per_atom": -0.842, "band_gap_with_spin_orbit_eV": 0.0, "states_at_fermi_level_with_spin_orbit_per_eV_per_atom": 1.0, "dimensions_of_bonding": 3, "is_polar": false, "nearest_neighbours_Å": {"Pd–Pt": 2.78, "Sc–Rh": 2.78}, "neighbours": {"Sc": "4 Rh at 2.78 Å, 4 Pt at 2.80 Å and 4 Pd at 2.80 Å [cuboctahedron]", "Rh": "4 Sc at 2.78 Å, 4 Pd at 2.80 Å and 4 Pt at 2.80 Å [cuboctahedron]", "Pd": "4 Pt at 2.78 Å, 4 Rh at 2.80 Å and 4 Sc at 2.80 Å [cuboctahedron]", "Pt": "4 Pd at 2.78 Å, 4 Sc at 2.80 Å and 4 Rh at 2.80 Å [cuboctahedron]"}, "shortest_distances_of_other_pairs_Å": {"Sc–Sc": 3.93, "Rh–Rh": 3.93, "Pd–Pd": 3.93, "Pt–Pt": 3.93}, "lowest_mixture_of_other_formulas": [{"formula": "ScPd2Pt", "space_group": "P4/mmm", "share_of_atoms": 0.5, "formation_energy_eV_per_atom": -0.959, "structure_is_by_analogy": true}, {"formula": "ScRh2Pt", "space_group": "P4/mmm", "share_of_atoms": 0.5, "formation_energy_eV_per_atom": -0.83, "structure_is_from": "Alexandria"}], "energy_above_that_mixture_meV_per_atom": 42}, "notes_on_the_results": {"notes": ["The formation energy is relative to hcp Sc (ferromagnetic in r²SCAN, unlike the real metal; the moments lower that metal by about 40 meV per Sc atom), fcc Rh, fcc Pd (ferromagnetic in r²SCAN, unlike the real metal; the moments lower that metal by about 10 meV per Pd atom) and fcc Pt.", "No lower state came from starting with parallel or opposed spins."]}, "run_times": {"relaxation_and_ground_state": ["The learned potential PET-MAD, first guess at the structure, which DFT may not use (4 atoms): 17 s on 4 vCPUs (AMD EPYC).", "Our DFT code, r²SCAN single point, 18 runs: from 6 s (4 atoms, 560 k-points, light settings) to 23 s (8 atoms, 250 k-points, spin-polarised, light settings) on 4 vCPUs (AMD EPYC), summing to 3.9 min.", "Our DFT code, r²SCAN relaxation (4 atoms, 588 k-points, 5 steps): 19 s on 4 vCPUs (AMD EPYC).", "Our DFT code, r²SCAN relaxation (4 atoms, 3,456 k-points, 5 steps): 16 s on 16 vCPUs (AMD EPYC).", "Our DFT code, r²SCAN single point with band energies (4 atoms, 686 k-points, bands at 530 k-points): 22 s on 4 vCPUs (AMD EPYC).", "Our DFT code, r²SCAN single point with density of states (4 atoms, 2,304 k-points): 23 s on 4 vCPUs (AMD EPYC).", "Our DFT code, r²SCAN+SOC single point with density of states (4 atoms, 2,304 k-points): 24 s on 16 vCPUs (AMD EPYC).", "Together these used 32 vCPU-minutes."]}}